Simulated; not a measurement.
{"formula": "BaMg2AgSi", "space_group": "I4mm", "property": "plasma frequency and Fermi velocity", "method": {"name": "r²SCAN", "program": "The DFT code and BoltzTraP2 26.3.1", "known_error": "In our tests on 28 metals, its plasma frequencies missed the measured ones by 13% in the median and were mostly too high, most of all in the magnets Fe and FeSn, at 1.7 and 2.6 times the measured."}, "notes": ["BoltzTraP2 interpolated the bands from 153 irreducible k-points. The sums over the Fermi surface are at 300 K, without spin–orbit coupling. The plasma frequency is Drude's, unscreened. All electrons are taken to have one mean free path λ, which isn't calculated. Correlations that make electrons heavier are left out."], "values": {"plasma_frequency_eV": 3.92, "rms_fermi_velocity_1e5_m_per_s": 6.01, "resistivity_times_mean_free_path_1e-16_ohm_m2": 19.7, "lowest_plasma_frequency_eV": 3.71, "highest_plasma_frequency_eV": 4.3, "resistivity_times_mean_free_path_along_best_axis_1e-16_ohm_m2": 19.3, "resistivity_times_mean_free_path_along_worst_axis_1e-16_ohm_m2": 20.0}, "structure": {"cell": {"a": 4.575, "c": 12.062}, "sites": [["Ba", "2a", 0, 0, 0], ["Mg", "4b", 0, 0.5, 0.2378], ["Ag", "2a", 0, 0, 0.3869], ["Si", "2a", 0, 0, 0.6089]], "relaxed_in": "r²SCAN", "starting_structure": "a calculated one from the Open Quantum Materials Database"}, "ground_state": {"method": "r²SCAN", "program": "dft", "energy_above_hull_meV_per_atom": 51, "magnetic_order": "none"}, "notes_on_the_results": {"notes": ["The plasma frequency is 3.71 eV in the ab plane and 4.30 along c, with a root mean square of 3.92. On their own k-mesh, these sums have 0.41 states per eV and atom at the Fermi level.", "The resistivity times λ is 20.0 × 10⁻¹⁶ Ω m² in the ab plane and 19.3 along c, with a harmonic mean of 19.7."]}, "run_times": {"this_property": ["r²SCAN single point with band energies, 3 runs (5 atoms, 400 k-points): from 13 s (bands at 65 k-points) to 24 s (bands at 320 k-points) on 4 vCPUs (AMD EPYC), summing to 50 s.", "BoltzTraP2, band interpolation and Boltzmann transport, 2 runs (5 atoms, 3 bands): 5 s (65 irreducible k-points) and 5 s (153 irreducible k-points) on 4 vCPUs (Intel Xeon).", "Together these used 4.0 vCPU-minutes."]}}